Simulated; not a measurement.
{"formula": "CsTmZnTe3", "space_group": "Cmcm", "property": "relaxed structure and ground state", "method": {"name": "optB88-vdW", "program": "VASP 6.6.1", "in_general": "The crystal is relaxed with density functional theory in VASP, a plane-wave PAW code, using optB88-vdW, a nonlocal van der Waals functional, with spin. DFT starts from a learned potential's guess (PET-MAD or PET-OMat) where that lies near the starting structure, and from the starting structure too where the guess goes far. A few collinear magnetic orders are tried wherever a moment survives, and the relaxation keeps the starting symmetry unless such an order lowers it. All this is at 0 K, for perfectly ordered crystals, without zero-point energy, spin–orbit coupling or a Hubbard U. VASP gives the energies, forces and stresses, and our own optimiser moves the atoms and the cell, with the stress corrected for the finite cutoff.", "caveats": ["Holding 4f in the core can leave false steps in formation energy against La and Lu, which keep it in the valence. We haven't measured them in optB88-vdW. A frozen 4f shell overstates the lanthanides' contraction. In our r²SCAN tests against measured cells, insulators' volumes were typically 2% too large with Pr or Nd and 1 to 2% too small with Dy to Tm, against 0.5% too large with Y, La or Lu.", "Spin–orbit coupling, which is left out, may narrow this gap. In our tests on 257 tellurides, pooled over methods from PBE and r²SCAN to hybrids and G₀W₀, it took 0.2 eV off the gap in the median, and up to 0.6.", "Our PAW files hold the 4f electrons of Tm in the core, as those of a trivalent ion, so its 4f moments and levels are left out unless a method treats that shell by name."]}, "notes": ["Tm is calculated as trivalent, with its 4f electrons held in the core, so their moment and levels are left out.", "Holding 4f in the core can leave false steps in formation energy against La and Lu, which keep it in the valence. We haven't measured them in optB88-vdW. A frozen 4f shell overstates the lanthanides' contraction. In our r²SCAN tests against measured cells, insulators' volumes were typically 2% too large with Pr or Nd and 1 to 2% too small with Dy to Tm, against 0.5% too large with Y, La or Lu."], "structure": {"cell": {"a": 4.381, "b": 16.756, "c": 11.585}, "sites": [["Cs", "4c", 0, 0.2542, 0.25], ["Tm", "4a", 0, 0, 0], ["Zn", "4c", 0, 0.5409, 0.25], ["Te", "4c", 0, 0.9408, 0.25], ["Te", "8f", 0, 0.3772, 0.5533]], "relaxed_in": "optB88-vdW", "starting_structure": "a measured one from the Crystallography Open Database", "before_relaxation": {"space_group": "Cmcm", "cell": {"a": 4.347, "b": 16.712, "c": 11.516}, "sites": [["Cs", "4c", 0, 0.2551, 0.25], ["Tm", "4a", 0, 0, 0], ["Zn", "4c", 0, 0.5396, 0.25], ["Te", "4c", 0, 0.9411, 0.25], ["Te", "8f", 0, 0.3784, 0.5545]]}}, "values": {"volume_Å3_per_atom": 35.44, "density_g_per_cm3": 5.86, "formation_energy_eV_per_atom": -1.137, "band_gap_eV": 1.34, "least_direct_gap_eV": 1.34, "magnetic_order_without_4f_moments": "none"}, "measured": ["Measured at 153 K: a = 4.347 Å, b = 16.712 Å and c = 11.516 Å (Yao et al., Inorganic Chemistry, 2004; COD 4312037). The relaxed volume is 1.6% larger. In the measured cell, the relaxed fractional coordinates put every atom within 0.03 Å of its measured place."], "notes_on_the_results": {"notes": ["Relaxed CsTmZnTe₃: space group Cmcm, 12 atoms in the primitive cell, 35.44 Å³ per atom, 5.86 g/cm³", "Neighbours: Cs has 8 Te (2 at 3.82, 4 at 3.85 and 2 at 4.07 Å). Tm has 6 Te (2 at 3.06 and 4 at 3.07 Å) [TmTe₆ octahedron]. Zn has 4 Te (2 at 2.66 and 2 at 2.76 Å) [ZnTe₄ tetrahedron, angles 105 to 118°]. Te1 has 2 Zn at 2.76 Å (105° apart), 2 Tm at 3.06 Å and 2 Cs at 3.82 Å. Te2 has 1 Zn at 2.66 Å, 2 Tm at 3.07 Å and 3 Cs (2 at 3.85 and 1 at 4.07 Å). The shortest Tm–Zn distance is 3.70 Å.", "Formation energy: −1.137 eV per atom, from bcc Cs (space group Im-3m), hcp Tm (space group P6_3/mmc), hcp Zn (space group P6_3/mmc) and trigonal Te (space group P3_121).", "Magnetism: no moments survive from a start with parallel spins. Tm's 4f moment is left out, since its 4f electrons are held in the core.", "Band gap (optB88-vdW): 1.34 eV, direct, at Γ. Spin–orbit coupling, which is left out, may narrow this gap. In our tests on 257 tellurides, pooled over methods from PBE and r²SCAN to hybrids and G₀W₀, it took 0.2 eV off the gap in the median, and up to 0.6."]}, "run_times": {"this_calculation": ["VASP, optB88-vdW single point (12 atoms, 12 k-points, spin-polarised, light settings): 48 s on 16 vCPUs (Intel Xeon).", "The learned potential PET-OMat, finite-difference Hessian to precondition DFT's relaxation, 2 runs (12 atoms): 11 s each on 4 vCPUs (AMD EPYC).", "VASP, optB88-vdW relaxation, 2 runs (12 atoms): 3.1 min (12 k-points, 5 steps) and 5.4 min (81 k-points, 3 steps) on 16 vCPUs.", "VASP, optB88-vdW single point with band energies (12 atoms, 24 k-points, bands at 52 k-points): 2.5 min on 16 vCPUs (AMD EPYC).", "Together these used 3.2 vCPU-hours."]}}